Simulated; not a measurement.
{"formula": "Co3Ni5", "space_group": "Cmmm", "property": "magnetic ground state among collinear orders", "method": {"name": "r²SCAN", "program": "dft", "known_error": "On metals of V to Ni other than oxides and halides in our tests, it told rightly whether a magnet has a net moment or is an antiferromagnet in 82 of 96, made strong magnets' net moments 14% too large on average, and gave moments to 13 of 22 that have no magnetic order. Its competing phases and elements may have used any of our builds. Put on one zero, their energies agreed within 0.13 meV per atom in nine of ten, but about one magnetic run in fifty ended in another state."}, "notes": ["The moments are spins alone, and a site's is that within a sphere whose radius is about 0.4 of its atom's shortest bond.", "A label such as Co1 counts that element's sites, in the structure's order.", "Moments that are too large can reverse the polarisation's sign, as they do in iron.", "r²SCAN puts the magnetic metals Cr, Fe and Co too low in energy beside many of their compounds, so one that has been made can seem unstable, most of all where that element is among its competing phases.", "In our tests r²SCAN made most magnetic metals' net moments too large, a few by over half. A weak moment can be several times too large, and even a large one may not be real."], "caution": "Some of these results are doubtful; see the notes after them.", "structure": {"cell": {"a": 6.875, "b": 7.142, "c": 3.462}, "sites": [["Co", "2a", 0, 0, 0], ["Co", "4h", 0.246, 0, 0.5], ["Ni", "2b", 0.5, 0, 0], ["Ni", "4e", 0.25, 0.25, 0], ["Ni", "4j", 0, 0.2527, 0.5]], "relaxed_in": "r²SCAN", "starting_structure": "a calculated one from the Alexandria database"}, "values": {"magnetic_order": "ferromagnetic", "kind_of_order_is_decided_in_this_method": true, "net_moment_μB_per_formula_unit": 9.31, "magnetisation_T": 1.28, "site_moments_μB": {"Co1": 1.99, "Co2": 2.03, "Ni1": 0.84, "Ni2": 0.79, "Ni3": 0.78}, "spin_polarisation_at_fermi_level_percent": -66, "list_of_orders": [{"order": "parallel spins", "energy_meV_per_magnetic_atom": 0}, {"order": "spins opposed in none of the Co1–Co2 pairs at 2.41 Å and half of the Co2–Ni3 pairs at 2.47 Å (0.2 to 0.6 μB on only 3/5 of the Ni)", "energy_meV_per_magnetic_atom": 107}, {"order": "spins opposed in half of the Co1–Co2 pairs at 2.41 Å, none of the Co2–Ni3 pairs at 2.47 Å and none of the Co1–Ni2 pairs at 2.47 Å (0.4 μB on Ni)", "energy_meV_per_magnetic_atom": 133}, {"order": "spins opposed in all of the Co1–Co2 pairs at 2.41 Å, none of the Co2–Ni3 pairs at 2.47 Å and all of the Co1–Ni2 pairs at 2.47 Å", "energy_meV_per_magnetic_atom": 140}]}, "ground_state": {"method": "r²SCAN", "program": "dft", "energy_above_hull_meV_per_atom": 17}, "notes_on_the_results": {"notes": ["By their coarse meshes of k-points, the list's energies can be several meV off.", "The polarisation is averaged over about 0.1 eV, and is negative since it favours the minority spin.", "This is the lowest state found from 40 collinear starts. The list's distances and energies, per Co or Ni atom, are from rougher runs with fewer k-points, on the structure relaxed from parallel spins. With the two compared states relaxed and with the full k-points, the best other state (spins opposed in none of the Co1–Co2 pairs at 2.41 Å, half of Co2–Ni3 at 2.47 Å and half of Co1–Ni2 at 2.47 Å) lies 97 meV per Co or Ni atom higher. The list leaves out further states, from +143 up."]}}